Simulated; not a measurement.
{"formula": "SbBO4", "space_group": "I4_1/amd", "property": "infrared spectrum", "method": {"name": "r²SCAN, from the harmonic vibrations at Γ and the Born charges", "program": "dft", "known_error": "In our tests of r²SCAN on 200 measured infrared and Raman lines of 41 crystals, half of the frequencies were within 1.6% and nine in ten within 7%, soft ones worst, but no intensity was compared with a measurement."}, "notes": ["By symmetry, the optical modes are 2A1g + 4B1g + B2g + 5Eg, seen in Raman spectra alone; 3A2u + 4Eu, seen in infrared spectra alone; and A1u + A2g + B1u + 2B2u, seen in neither.", "Only a few kinds of bond are examined in naming a mode's motion, so it may also stretch others.", "The lines are at their harmonic, transverse frequencies. Stability away from Γ wasn't calculated. Intensities are areas, averaged over directions and for a mole of the formula as it's written. A relative one has the largest as 100, and is null where symmetry forbids the line. Brackets give the direction of the field that is absorbed. Only the main shares of the kinetic energy are given.", "The values leave out spin–orbit coupling.", "The remaining notes are on the crystal's structure and ground state.", "The gap in r²SCAN is typically 20 to 30% too narrow, by our tests."], "structure": {"origin_choice": 2, "cell": {"a": 6.235, "c": 5.546}, "sites": [["Sb", "4a", 0, 0.75, 0.125], ["B", "4b", 0, 0.25, 0.375], ["O", "16h", 0, 0.0735, 0.1973]], "relaxed_in": "r²SCAN", "starting_structure": "a calculated one from the Open Quantum Materials Database"}, "values": {"infrared_active_lines": 7, "strongest_line_cm-1": 807, "its_intensity_km_per_mol": 2377, "total_intensity_km_per_mol": 6206, "highest_polar_longitudinal_frequency_cm-1": 1148, "lines": [{"frequency_cm-1": 152, "symmetry": "B1u", "relative_intensity": null, "raman_active": false, "kinetic_energy": "O 100%", "motion": "turns BO₄ groups"}, {"frequency_cm-1": 198, "symmetry": "B1g", "relative_intensity": null, "raman_active": true, "kinetic_energy": "Sb 96%"}, {"frequency_cm-1": 230, "symmetry": "Eg", "relative_intensity": null, "raman_active": true, "kinetic_energy": "Sb 66%, O 27%"}, {"frequency_cm-1": 267, "symmetry": "Eg", "relative_intensity": null, "raman_active": true, "kinetic_energy": "O 76%, Sb 24%", "motion": "turns BO₄ groups"}, {"frequency_cm-1": 286, "symmetry": "Eu (⊥ c)", "relative_intensity": 44, "raman_active": false, "kinetic_energy": "O 59%, Sb 35%", "motion": "shifts BO₄ groups"}, {"frequency_cm-1": 294, "symmetry": "B2g", "relative_intensity": null, "raman_active": true, "kinetic_energy": "O 100%", "motion": "bends BO₄ groups"}, {"frequency_cm-1": 299, "symmetry": "A2g", "relative_intensity": null, "raman_active": false, "kinetic_energy": "O 100%", "motion": "turns BO₄ groups"}, {"frequency_cm-1": 414, "symmetry": "Eg", "relative_intensity": null, "raman_active": true, "kinetic_energy": "O 72%, B 20%", "motion": "shifts BO₄ groups"}, {"frequency_cm-1": 416, "symmetry": "A2u (∥ c)", "relative_intensity": 42, "raman_active": false, "kinetic_energy": "O 62%, Sb 36%", "motion": "shifts BO₄ groups"}, {"frequency_cm-1": 454, "symmetry": "A1u", "relative_intensity": null, "raman_active": false, "kinetic_energy": "O 100%", "motion": "bends BO₄ groups"}, {"frequency_cm-1": 486, "symmetry": "Eu (⊥ c)", "relative_intensity": 0, "raman_active": false, "kinetic_energy": "O 90%", "motion": "turns BO₄ groups"}, {"frequency_cm-1": 547, "symmetry": "Eu (⊥ c)", "relative_intensity": 10, "raman_active": false, "kinetic_energy": "O 94%", "motion": "bends BO₄ groups"}, {"frequency_cm-1": 586, "symmetry": "B1g", "relative_intensity": null, "raman_active": true, "kinetic_energy": "O 79%, B 17%", "motion": "shifts BO₄ groups"}, {"frequency_cm-1": 630, "symmetry": "A1g", "relative_intensity": null, "raman_active": true, "kinetic_energy": "O 100%", "motion": "bends BO₄ groups"}, {"frequency_cm-1": 676, "symmetry": "B2u", "relative_intensity": null, "raman_active": false, "kinetic_energy": "O 100%", "motion": "bends BO₄ groups"}, {"frequency_cm-1": 710, "symmetry": "Eg", "relative_intensity": null, "raman_active": true, "kinetic_energy": "O 84%", "motion": "bends BO₄ groups"}, {"frequency_cm-1": 802, "symmetry": "A2u (∥ c)", "relative_intensity": 0, "raman_active": false, "kinetic_energy": "O 97%", "motion": "bends BO₄ groups"}, {"frequency_cm-1": 807, "symmetry": "Eu (⊥ c)", "relative_intensity": 100, "raman_active": false, "kinetic_energy": "B 76%, O 24%", "motion": "stretches B–O antisymmetrically"}, {"frequency_cm-1": 860, "symmetry": "B1g", "relative_intensity": null, "raman_active": true, "kinetic_energy": "O 84%, B 16%", "motion": "bends BO₄ groups"}, {"frequency_cm-1": 917, "symmetry": "B2u", "relative_intensity": null, "raman_active": false, "kinetic_energy": "O 100%", "motion": "stretches B–O symmetrically"}, {"frequency_cm-1": 929, "symmetry": "Eg", "relative_intensity": null, "raman_active": true, "kinetic_energy": "B 58%, O 41%", "motion": "stretches B–O antisymmetrically"}, {"frequency_cm-1": 939, "symmetry": "A2u (∥ c)", "relative_intensity": 64, "raman_active": false, "kinetic_energy": "B 91%", "motion": "stretches B–O antisymmetrically"}, {"frequency_cm-1": 961, "symmetry": "B1g", "relative_intensity": null, "raman_active": true, "kinetic_energy": "B 64%, O 35%", "motion": "stretches B–O antisymmetrically"}, {"frequency_cm-1": 975, "symmetry": "A1g", "relative_intensity": null, "raman_active": true, "kinetic_energy": "O 100%", "motion": "stretches B–O symmetrically"}]}, "ground_state": {"method": "r²SCAN", "program": "dft", "energy_above_hull_meV_per_atom": 91, "magnetic_order": "none"}, "notes_on_the_results": {"notes": ["The Born charges, as means over directions and each element's atoms, are 5.43 for Sb, 2.71 for B and −2.03 for O. A line's dipole needn't follow from the mean Born charges, since their principal values run from 2.29 to 3.54 for B and from −2.96 to −1.19 for O."]}, "run_times": {"this_property": ["r²SCAN DFPT Γ-point phonons, permittivity and Born charges with their ground state (12 atoms, 5×5×5 k-mesh, further k-points of its own for the field's response): 40 s on 16 vCPUs (Intel Xeon)."]}}